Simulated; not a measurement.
{"formula": "Ta2Nb5W5", "space_group": "C2/m", "property": "optical response and colour of a metal", "method": {"name": "r²SCAN", "program": "dft", "known_error": "In our tests on 21 metals, its reflectance near 633 nm missed the measured one by 4 percentage points in the median, but by 19 to 28 in copper, TiN and AuAl₂, and in an earlier test by 38 in VN."}, "notes": ["The spectrum is that of independent particles, without local fields or spin–orbit coupling. The free electrons' damping isn't calculated, but taken as 0.1 eV. The transitions between bands are smeared by 0.1 eV, and their lifetimes, which would smooth peaks and dips, are left out.", "A reflectance is a flat surface's at normal incidence, and the colour is that of its mirror reflection in daylight. They and ε are means over polarisations. The film is free-standing and has that mean ε, and the sunlight is AM1.5G. The sphere is far smaller than the wavelength, and a value for a range is a mean over photon energy.", "The lowest plasmon is taken as the first energy at which ε₁ rises through zero with an ε₂ under 2, or under 5 if that zero is sharp. The strongest peak of energy loss can lie far higher. Over 8 eV ε₁ often grazes zero, so the plasmon can be many eV wide, and another zero could have counted. Its energy hasn't been tested against measurement."], "structure": {"cell": {"a": 13.693, "b": 3.223, "c": 10.326, "beta": 116.35}, "sites": [["Ta", "4i", 0.4132, 0, 0.7508], ["Nb", "2a", 0, 0, 0], ["Nb", "4i", 0.085, 0, 0.7506], ["Nb", "4i", 0.1652, 0, 0.5042], ["W", "2d", 0, 0.5, 0.5], ["W", "4i", 0.2492, 0, 0.2441], ["W", "4i", 0.3297, 0, 0.9966]], "relaxed_in": "r²SCAN", "starting_structure": "a calculated one from the Alexandria database"}, "values": {"unscreened_plasma_energy_of_free_electrons_eV": 6.34, "least_unscreened_plasma_energy_over_polarisations_eV": 5.71, "polarisation_of_plasmon_and_onset": "in the direction in which the crystal conducts best", "lowest_plasmon_eV": 14.47, "interband_onset_eV": null, "reflectance_percent": {"450 nm": 54, "550 nm": 55, "633 nm": 57, "650 nm": 58}, "permittivity_at_633_nm": {"ε1": -1.9, "ε2": 23}, "interband_ε2": {"0.5 eV": 85, "0.75 eV": 40, "1 eV": 28, "1.25 eV": 22, "1.5 eV": 21, "2 eV": 22, "3 eV": 20, "5 eV": 23}, "plasmonic_quality_−ε1/ε2_at_633_nm": 0.08, "colour_CIELAB": {"L*": 79, "a*": 1, "b*": 2, "C*": 2}, "sunlight_absorbed_by_an_opaque_piece_percent": 34, "daylight_through_a_10_nm_film_percent": 20, "width_of_hyperbolic_range_eV": 0.0, "absorption_of_a_small_sphere_in_water_um2_per_um3": {"400 to 700 nm": 12, "700 to 1350 nm": 4.6}, "mean_interband_ε2_from_800_to_2500_nm": 34}, "ground_state": {"method": "r²SCAN", "program": "dft", "energy_above_hull_meV_per_atom": 33, "magnetic_order": "none"}, "notes_on_the_results": {"notes": ["The free electrons' plasma energy is 6.34 eV (7.4 along b, 5.8 at 8° from a and 5.7 nearly perpendicular to the ab plane). The plasmon is given for light polarised in the direction in which the crystal conducts best. That polarisation's ε₁ first rises through zero at 2.32 eV, but with an ε₂ of 21 that is too damped to count as a plasmon. The lowest zero that is sharp, or has little loss, is the plasmon at 14.47 eV.", "Up to 8 eV, the mean ε₂ of the transitions between bands has a local peak of 23 at 5.1 eV. For light polarised in the direction in which the crystal conducts best, the ε₂ of the transitions between bands is already over 1 at 0.3 eV, the lowest energy that is looked at, so no onset is given. A clear window, in which it stays under 1 just above the plasmon, is looked for only where the plasmon lies under 5 eV.", "At 633 nm, depending on the polarisation, the reflectance runs from 57 to 59%, a contrast of 2 points.", "Between 0.5 and 5 eV, a small sphere of it in water absorbs with its most prominent peak at 3.95 eV, where its cross-section for each volume is 27 μm² per μm³ and ε is 1.0 + 14i for the polarisation that absorbs most. The sphere's plasmon needs ε₁ near −3.5 and a small ε₂.", "From 2.25 eV to 2.77 eV, ε₁ is negative for one polarisation and positive for another, and that is the widest of several such stretches. But to count as hyperbolic it has to be larger in size than ε₂ in both, and no such range is 0.05 eV wide. Within that stretch it comes nearest at 2.60 eV, where ε is −0.37 + 22i at 6° from a and 0.83 + 20i nearly perpendicular to the ab plane."]}, "run_times": {"this_property": ["r²SCAN single point with independent-particle optics (12 atoms, 400 k-points, 205 bands, k·p interpolation between the k-points): 1.8 min on 16 vCPUs (AMD EPYC)."]}}